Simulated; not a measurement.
{"formula": "BaPuCl4", "space_group": "C2/c", "property": "refractive index and optical absorption", "method": {"name": "r²SCAN+rVV10 by independent particles, moved to HSE06's gap, without excitons, local fields, phonons or spin–orbit coupling", "program": "dft", "known_error": "We have no test on magnets, and in our tests on 54 other crystals with direct gaps over 1.2 eV, it missed the refractive index measured below the gap by 3% on average."}, "notes": ["Spin–orbit coupling, which is left out, splits a partly filled f shell, and may change the gap and this spectrum markedly.", "The onsets share the error of HSE06's gap. We have no test on such magnets, and in our tests on four magnetic dioxides of actinides HSE06 missed the measured gap by 0.3 eV on average.", "Coordinates of k are in the reciprocal axes of the conventional cell.", "The remaining notes are on the crystal's structure and ground state.", "A partly filled 5f shell has several states in r²SCAN, and a calculation can end in one that is up to 0.1 eV per atom above the lowest, with another gap and another ranking of the magnetic orders. In our tests, r²SCAN put plutonium's dihalides, Pu₂Cl₅ and Pu₂Br₅ 50 to 150 meV per atom below mixtures of the metal and the trihalide. That is doubtful, since a study of the phase diagram of Pu and PuCl₃ found no lower chloride (Los Alamos report LADC-5728).", "r²SCAN puts the filled 5f levels of plutonium too high and the empty ones too low, so the real gap may be much wider than r²SCAN's, as it was by 1.5 to 2 eV in our tests of three dioxides.", "The ground state's two gaps alone don't show whether spin–orbit coupling has inverted the bands.", "With spin–orbit coupling a gap in r²SCAN+rVV10 is usually too narrow, unless the bands are inverted, so it needn't be nearer the real one than the gap without.", "r²SCAN+rVV10 can choose the wrong magnetic order, or give one to a crystal that really has none."], "caution": "Some of these results are doubtful; see the notes after them.", "structure": {"cell": {"a": 9.168, "b": 13.304, "c": 6.617, "beta": 121.75}, "sites": [["Ba", "4e", 0, 0.1374, 0.25], ["Pu", "4e", 0, 0.5021, 0.25], ["Cl", "8f", 0.1109, 0.3275, 0.5766], ["Cl", "8f", 0.2045, 0.0602, 0.7784]], "relaxed_in": "r²SCAN+rVV10", "starting_structure": "a calculated one from the Alexandria database"}, "values": {"refractive_index_at_long_wavelengths": 1.99, "electronic_permittivity": 3.97, "refractive_index_at_589_nm": 2.17, "refractive_index_at_589_nm_by_polarisation": {"along b": 1.91, "perpendicular to the bc plane": 1.94, "along c": 2.58}, "birefringence_at_long_wavelengths": 0.338, "birefringence_at_589_nm": 0.666, "abbe_number": null, "onset_of_direct_absorption_at_1_per_μm_eV": 1.69, "onset_above_band_gap_eV": 0.19, "onset_of_direct_absorption_at_10_per_μm_eV": 2.73, "direct_absorption_at_589_nm_per_μm": 0.23, "efficiency_of_an_ideal_solar_cell_0.5_μm_thick_by_direct_absorption_percent": 14.1}, "ground_state": {"method": "r²SCAN+rVV10", "program": "dft", "energy_above_hull_meV_per_atom": 6, "magnetic_order": "ferromagnetic", "kind_of_order_is_decided_in_this_method": false}, "notes_on_the_results": {"notes": ["Every transition is moved up by 0.86 eV, which makes the least direct gap 1.49 eV, as in HSE06. That is also its band gap.", "The transition across r²SCAN+rVV10's least direct gap, at the zone-boundary point k = (0, 1, 0), is forbidden or nearly so: its Kane energy 2|p|²/m is under 0.01 eV. No transition at that point up to 3.0 eV higher has a mean Kane energy of 1 eV.", "Some polarisation reaches 1 per μm at 1.67 eV, and each has done so by 2.21 eV. But they don't all reach it at once until 2.75 eV.", "Up to 8 eV, the mean ε₂, smoothed by 0.1 eV, has peaks of 0.18 at 1.7 eV, 5.1 at 2.8 eV and 0.51 at 6.4 eV.", "Light of 589 nm lies above the direct gap, so the index there is the real part of a complex one, which we haven't tested and which can change fast with the wavelength. The mean index rises by 0.3562 from 656 to 486 nm, for an Abbe number of 3.3, which doesn't count, since the crystal absorbs at or near those wavelengths.", "Sunlight (AM1.5G) offers 29.2 mA/cm² above the band gap of 1.49 eV, of which a film 500 nm thick on a mirror, with no reflection at its front, absorbs 13.0. With only the radiative loss of a perfect absorber with that gap, a film's efficiency would be 14.1%. That is as uncertain as the absorption near the edge.", "The shift exceeds the gap that it corrects, so the strength of the absorption near the edge is uncertain. Where that absorption is strong, the index is uncertain too, even at long wavelengths. In a magnet one shift for all transitions is crude, and those within an ion's own shell, which colour many such crystals, are missing. With Pu, spin–orbit coupling could lower the edge by anything from almost nothing to about 1.2 eV, and no value from this spectrum is corrected for that. If p, d or f levels of Pu form a band edge, spin–orbit coupling mixes them, which can brighten a weak or forbidden transition, though not one that parity forbids, and can shrink the spread between polarisations. r²SCAN+rVV10 misplaces the f levels of Pu, so the transitions from or to them are unreliable.", "The remaining notes are on the crystal's structure and ground state.", "The ground state's moments on plutonium are the spins alone, without the orbital moments that spin–orbit coupling brings. The real moments on plutonium, and their order, may be quite different, or they may vanish.", "The magnetic order is undecided, since the lowest states are too close to rank with confidence."]}, "run_times": {"this_property": ["HSE06 single point with band energies, 2 runs (12 atoms, 24 k-points, bands at 3 k-points, spin-polarised): 4.1 to 12 min each on 16 vCPUs (Intel Xeon).", "PBEsol+U single point, 2 runs (12 atoms, 12 k-points, spin-polarised): 11 to 12 s each on 4 vCPUs (Intel Xeon).", "PBEsol+U search for the lowest filling of the orbitals (12 atoms, 12 k-points, spin-polarised, light settings): 26 s on 4 vCPUs (Intel Xeon).", "r²SCAN+rVV10 single point with independent-particle optics, 2 runs (12 atoms, 192 k-points, spin-polarised): 14 min (1 k-point for the optics, 54 empty bands) and 36 min (95 empty bands, k·p interpolation between the k-points) on 16 vCPUs (Intel Xeon).", "Together these used 18 vCPU-hours."]}}